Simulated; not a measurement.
{"formula": "Ba10Y5Cu15O34", "space_group": "P-1", "property": "magnetic ground state among collinear orders", "method": {"name": "r²SCAN", "program": "dft", "known_error": "On oxides and halides that come out as metals without a U in our tests, it told rightly whether a magnet has a net moment or is an antiferromagnet in 25 of 44, and gave moments to 32 of 38 that have no magnetic order. Its competing phases and elements may have used any of our builds. Put on one zero, their energies agreed within 0.13 meV per atom in nine of ten, but about one magnetic run in fifty ended in another state."}, "notes": ["The moments are spins alone, and a site's is that within a sphere whose radius is about 0.4 of its atom's shortest bond.", "A label such as Cu1 counts that element's sites, in the structure's order.", "r²SCAN binds monovalent Cu in oxides too weakly against divalent Cu and the metal, by about 0.1 eV for each Cu atom in our test against measurement. So it makes Cu₂O unstable against CuO and Cu, though the real one is stable.", "Without a U, r²SCAN can turn an insulating oxide or halide with moments into a metal.", "r²SCAN can give a metal moments that are too large, or that the real one lacks, and can choose the wrong order."], "caution": "Some of these results are doubtful; see the notes after them.", "structure": {"cell": {"a": 8.563, "b": 8.661, "c": 12.333, "alpha": 73.57, "beta": 81.77, "gamma": 89.12}, "sites": [["Ba", "2i", 0.0646, 0.1264, 0.6829], ["Ba", "2i", 0.1377, 0.2726, 0.3177], ["Ba", "2i", 0.2547, 0.5268, 0.6895], ["Ba", "2i", 0.3306, 0.6785, 0.3104], ["Ba", "2i", 0.4636, 0.9267, 0.6828], ["Y", "1a", 0, 0, 0], ["Y", "2i", 0.1998, 0.3994, 0.0017], ["Y", "2i", 0.4005, 0.801, 0.998], ["Cu", "1g", 0, 0.5, 0.5], ["Cu", "2i", 0.0717, 0.6437, 0.1412], ["Cu", "2i", 0.1284, 0.7578, 0.8567], ["Cu", "2i", 0.1977, 0.8939, 0.5], ["Cu", "2i", 0.271, 0.0431, 0.1433], ["Cu", "2i", 0.3287, 0.1572, 0.8587], ["Cu", "2i", 0.3926, 0.282, 0.5003], ["Cu", "2i", 0.4723, 0.4443, 0.1414], ["O", "2i", 0.0248, 0.5485, 0.8779], ["O", "2i", 0.0318, 0.5637, 0.3412], ["O", "2i", 0.0757, 0.1515, 0.1213], ["O", "2i", 0.1041, 0.6935, 0.5001], ["O", "2i", 0.1243, 0.2485, 0.8791], ["O", "2i", 0.1651, 0.834, 0.6591], ["O", "2i", 0.176, 0.8514, 0.121], ["O", "2i", 0.2248, 0.9505, 0.8761], ["O", "2i", 0.2285, 0.961, 0.341], ["O", "2i", 0.2759, 0.5519, 0.1211], ["O", "2i", 0.2966, 0.0866, 0.4997], ["O", "2i", 0.324, 0.6488, 0.8784], ["O", "2i", 0.3753, 0.2509, 0.1251], ["O", "2i", 0.3771, 0.2503, 0.6525], ["O", "2i", 0.4239, 0.3475, 0.8809], ["O", "2i", 0.4382, 0.3729, 0.3483], ["O", "2i", 0.4754, 0.9516, 0.1214]], "relaxed_in": "r²SCAN", "starting_structure": "a calculated one from the Materials Project"}, "values": {"magnetic_order": "antiferromagnetic", "kind_of_order_is_decided_in_this_method": true, "net_moment_μB_per_formula_unit": 0.0, "site_moments_μB": {"Cu1": [0.14, -0.14], "Cu2": [0.42, -0.42], "Cu3": [0.43, -0.43], "Cu4": [0.04, -0.04], "Cu5": [0.43, -0.43], "Cu6": [0.43, -0.43], "Cu7": [0.32, -0.32], "Cu8": [0.43, -0.43], "O4": [0.04, -0.04], "O11": [0.04, -0.04], "O14": [0.06, -0.06], "O16": [0.06, -0.06]}, "list_of_orders": [{"order": "the ground state's order (spins opposed in all of the Cu8–Cu8 pairs at 3.34 Å, all of the Cu2–Cu3 pairs at 3.38 Å, all of the Cu5–Cu6 pairs at 3.38 Å, all at 3.80 Å, all of the Cu3–Cu5 pairs at 3.80 Å, all of the Cu3–Cu8 pairs at 3.80 Å and none of the Cu6–Cu7 pairs at 4.18 Å)", "energy_meV_per_magnetic_atom": -18.7}, {"order": "spins opposed in all of the Cu8–Cu8 pairs at 3.34 Å, all of the Cu2–Cu3 pairs at 3.38 Å, all of the Cu5–Cu6 pairs at 3.38 Å, all at 3.80 Å, all of the Cu3–Cu5 pairs at 3.80 Å, all of the Cu3–Cu8 pairs at 3.80 Å and all of the Cu6–Cu7 pairs at 4.18 Å", "energy_meV_per_magnetic_atom": -18.4}, {"order": "spins opposed in none of the Cu8–Cu8 pairs at 3.34 Å, none of the Cu2–Cu3 pairs at 3.38 Å, none of the Cu5–Cu6 pairs at 3.38 Å, all at 3.80 Å, all of the Cu3–Cu5 pairs at 3.80 Å, all of the Cu3–Cu8 pairs at 3.80 Å and all of the Cu6–Cu7 pairs at 4.18 Å", "energy_meV_per_magnetic_atom": -13.4}, {"order": "spins opposed in none of the Cu8–Cu8 pairs at 3.34 Å, all of the Cu2–Cu3 pairs at 3.38 Å, all of the Cu5–Cu6 pairs at 3.38 Å, all at 3.80 Å, none of the Cu3–Cu5 pairs at 3.80 Å, all of the Cu3–Cu8 pairs at 3.80 Å and all of the Cu6–Cu7 pairs at 4.18 Å", "energy_meV_per_magnetic_atom": 0}]}, "ground_state": {"method": "r²SCAN", "program": "dft", "energy_above_hull_meV_per_atom": 10}, "notes_on_the_results": {"notes": ["By their coarse meshes of k-points, the list's energies can be several meV off.", "Spins are opposed in all of the Cu8–Cu8 pairs at 3.31 Å and in all of the Cu2–Cu3 pairs at 3.33 Å. The pairs that O bridges at over 140° are Cu–O–Cu at 3.81 to 3.90 Å (165 to 168°), all opposed; and Cu–O–Cu at 4.20 Å (168°), all parallel.", "This is the lowest state found from 19 collinear starts. The list's distances and energies, per magnetic atom, are from rougher runs with fewer k-points, on the structure relaxed from parallel spins. With the two compared states relaxed and with the full k-points, this state lies 22 meV per magnetic atom below the state that parallel spins led to. Some spins of a parallel start turned over by themselves, so there is no relaxed parallel state to compare with. The list leaves out further states, from −6.9 up. The atoms that count as magnetic here are 4/5 of the Cu."]}}